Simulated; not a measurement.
{"formula": "VSn2", "space_group": "Fddd", "property": "magnetic ground state among collinear orders", "method": {"name": "r²SCAN", "program": "dft", "known_error": "On metals of V to Ni other than oxides and halides in our tests, it told rightly whether a magnet has a net moment or is an antiferromagnet in 82 of 96, made strong magnets' net moments 14% too large on average, and gave moments to 13 of 22 that have no magnetic order. Its competing phases and elements may have used one too. Put on one zero, their energies agreed within 0.13 meV per atom in nine of ten, but about one magnetic run in fifty ended in another state."}, "notes": ["The moments are spins alone, and a site's is that within a sphere whose radius is about 0.4 of its atom's shortest bond.", "The values with spin–orbit coupling rest on a further run, with no atom moved and the spins started along c. All the others leave it out.", "r²SCAN puts grey tin, the reference for Sn, about 0.1 eV per atom too far below white tin, the metal (against the real difference in Mehl et al., arXiv:2010.07168). So a metal's formation energy can be about 0.1 eV too high for each Sn atom, as our fit to measured intermetallics also finds, with a wide scatter. That changes its energy above the hull only where elemental Sn is a competing phase.", "r²SCAN can give a metal moments that are too large, or that the real one lacks, and can choose the wrong order.", "r²SCAN's large moments on V made several metals' volumes over 5% too large in our tests."], "caution": "Some of these results are doubtful; see the notes after them.", "values": {"magnetic_order": "antiferromagnetic", "kind_of_order_is_decided_in_this_method": true, "net_moment_μB_per_formula_unit": 0.0, "site_moments_μB": {"V": [1.93, -1.93, 1.22, -1.22]}, "with_spin_orbit": {"sizes_of_spin_moments_μB": {"V": {"from": 1.21, "to": 1.93}}}, "without_it_on_the_same_k_points": {"sizes_of_spin_moments_μB": {"V": {"from": 1.21, "to": 1.93}}}, "list_of_orders": [{"order": "the ground state's order (spins opposed in 3/4 of the V–V pairs at 2.77 Å, none at 4.77 Å and 1/4 at 4.78 Å)", "energy_meV_per_magnetic_atom": -81}, {"order": "spins opposed in all of the V–V pairs at 2.77 Å, none at 4.77 Å and all at 4.78 Å", "energy_meV_per_magnetic_atom": -35}, {"order": "spins opposed in all of the V–V pairs at 2.77 Å, all at 4.77 Å and all at 4.78 Å", "energy_meV_per_magnetic_atom": -23}, {"order": "spins opposed in 1/4 of the V–V pairs at 2.77 Å, all at 4.77 Å and 3/4 at 4.78 Å (0.8 μB on V)", "energy_meV_per_magnetic_atom": -4.3}, {"order": "parallel spins (0.5 μB on V)", "energy_meV_per_magnetic_atom": 0}]}, "structure": {"origin_choice": 2, "cell": {"a": 5.513, "b": 9.616, "c": 18.751}, "sites": [["V", "16g", 0.125, 0.125, 0.2521], ["Sn", "16f", 0.125, 0.2904, 0.125], ["Sn", "16g", 0.125, 0.125, 0.5421]], "relaxed_in": "r²SCAN", "starting_structure": "a measured one from the Crystallography Open Database"}, "ground_state": {"method": "r²SCAN", "program": "dft", "energy_above_hull_meV_per_atom": 38}, "notes_on_the_results": {"notes": ["By their coarse meshes of k-points, the list's energies can be several meV off.", "Learned potentials relaxed some other structures of this formula and put them higher, and DFT didn't calculate them, so one may still be lower.", "Spins are opposed in 3/4 of the V–V pairs at 2.77 Å.", "This is the lowest state found from 21 collinear starts. The list's distances and energies, per V, are from rougher runs with fewer k-points, on one structure close to the final one. With the two compared states relaxed and with the full k-points, this state lies 74 meV per V below parallel spins. The list leaves out further states, from +1.6 up.", "In its magnetic order, a distortion strains the crystal by up to 0.4% and shifts atoms by up to 0.06 Å, which is averaged out in the structure that is given."]}}